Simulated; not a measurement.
{"formula": "Ag3AsS4", "space_group": "I-42m", "property": "elastic stiffness", "method": {"name": "r²SCAN, from the stresses under small strains with the atoms relaxed, at 0 K", "program": "dft", "known_error": "In our tests of r²SCAN on semiconductors and insulators without moments, the bulk modulus was typically 6% from the measured one (167 crystals), and the shear modulus 4%, mostly too high (57)."}, "notes": ["The remaining notes are on the crystal's structure and ground state.", "r²SCAN puts Cu's and Ag's filled d levels too high, so such a compound's gap is typically 0.6 to 1.1 eV too narrow, and can close."], "caution": "Some of these results are doubtful; see the notes after them.", "structure": {"cell": {"a": 5.726, "c": 11.098}, "sites": [["Ag", "2a", 0, 0, 0], ["Ag", "4d", 0, 0.5, 0.25], ["As", "2b", 0, 0, 0.5], ["S", "8i", 0.222, 0.222, 0.3851]], "relaxed_in": "r²SCAN", "starting_structure": "a calculated one from the Open Quantum Materials Database"}, "values": {"bulk_modulus_GPa": null, "shear_modulus_GPa": null, "young_modulus_GPa": null, "poisson_ratio": null, "elastically_stable": null, "elastic_constants_GPa": null, "density_g_per_cm3": 4.81}, "ground_state": {"method": "r²SCAN", "program": "dft", "energy_above_hull_meV_per_atom": 10, "magnetic_order": "none"}, "notes_on_the_results": {"notes": ["A strain of about 1% moves atoms by up to 0.29 Å, too far for the stresses to be taken as linear in it, so there are no reliable elastic constants. The crystal is very soft along that motion, or unstable. Atoms of the site Ag1, counting that element's sites in the structure's order, move furthest, one of them roughly along b, under the strain ε₂ = −1%, ε₅ = +1.5% (x along a and y in the plane of a and b).", "A linear fit to the stresses all the same gives, in GPa, C₁₁ = 44.1, C₁₂ = 41.6, C₁₃ = 42.6, C₃₃ = 67.3, C₄₄ = 16.2, C₆₆ = 18.3 (atoms relaxed under strains of about 1%, x along a and y in the plane of a and b). Hill's mean of those gives a bulk modulus of 44.1 GPa and a shear modulus of 8.3 GPa. These numbers may be far off, and don't count as results.", "The remaining notes are on the crystal's structure and ground state.", "The crystal lies 10 meV per atom above another structure of this formula, a measured one (COD 1509825) in space group Pmn2_1."]}, "run_times": {"this_property": ["r²SCAN relaxation in a fixed cell for the elastic constants, 4 runs (8 atoms, 288 k-points): from 18 s (5 steps) to 50 s (9 steps) on 16 vCPUs (AMD EPYC), summing to 2.2 min."]}}